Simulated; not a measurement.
{"formula": "Cs2AgBaCl5", "space_group": "Cmc2_1", "property": "band gap", "method": {"name": "HSE06, without phonons or spin–orbit coupling, but for the values that name the coupling", "program": "dft"}, "caution": "The crystal's structure or ground state is in some doubt; see the notes after the results.", "values": {"band_gap_eV": 4.51, "gap_type": "direct", "valence_top_at": "Γ", "conduction_bottom_at": "Γ", "least_direct_gap_eV": 4.51, "band_gap_with_spin_orbit_eV": 4.46}, "structure": {"cell": {"a": 4.627, "b": 18.864, "c": 13.852}, "sites": [["Cs", "4a", 0, 0.1084, 0], ["Cs", "4a", 0, 0.1312, 0.3526], ["Ag", "4a", 0, 0.4697, 0.2679], ["Ba", "4a", 0, 0.1866, 0.6614], ["Cl", "4a", 0, 0.0238, 0.6862], ["Cl", "4a", 0, 0.2938, 0.0204], ["Cl", "4a", 0, 0.3228, 0.31], ["Cl", "4a", 0, 0.3446, 0.6758], ["Cl", "4a", 0, 0.4847, 0.9383]], "relaxed_in": "r²SCAN+rVV10", "starting_structure": "a calculated one from the Alexandria database"}, "ground_state": {"method": "r²SCAN+rVV10", "program": "dft", "energy_above_hull_meV_per_atom": 53, "band_gap_eV": 3.48, "magnetic_order": "none"}, "notes_on_the_results": {"notes": ["The gap with spin–orbit coupling is HSE06's, less the 0.05 eV that the coupling takes from the gap in r²SCAN on this structure.", "The remaining notes are on the crystal's structure and ground state.", "The crystal's relaxation moved far from the starting structure."], "on_the_method": {"known_error": "In our tests on ten ionic halides to which it gave 4 to 6 eV, HSE06 was 1.1 to 2.6 eV narrower than the measured band gap."}}, "run_times": {"this_property": ["HSE06 single point with band energies (18 atoms, 10 k-points, bands at 3 k-points): 15 s on 16 vCPUs (AMD EPYC).", "r²SCAN single point, 2 runs (18 atoms): 12 s (20 k-points) and 24 s (80 k-points) on 4 vCPUs (AMD EPYC).", "r²SCAN single point with band energies (18 atoms, 20 k-points, bands at 54 k-points): 13 s on 16 vCPUs (AMD EPYC).", "r²SCAN single point with band energies (18 atoms, 20 k-points, bands at 5 k-points): 12 s on 4 vCPUs (AMD EPYC).", "r²SCAN+SOC single point with band energies (18 atoms, 20 k-points, with a search for the band edges over many further k-points): 2.3 min on 16 vCPUs (Intel Xeon).", "Together these used 48 vCPU-minutes.", "Of these, the runs added for a study of the band edges with spin–orbit coupling (methods run: r²SCAN, r²SCAN+SOC) used 44 vCPU-minutes.", "A calculation may also rest on runs that weren't added for it."]}}